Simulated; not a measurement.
{"formula": "BiSe2", "space_group": "C2/m", "property": "band gap", "method": {"name": "HSE06, without phonons or spin–orbit coupling, but for the values that name the coupling", "program": "dft", "known_error": "In our tests on 56 compounds of Tl, Pb or Bi, HSE06 without spin–orbit coupling missed the measured gap by 0.5 eV on average, and was usually too wide."}, "notes": ["The change that spin–orbit coupling makes to the gap is from HSE06 made self-consistent with it.", "In our tests on 16 gaps under 4 eV, HSE06 with the coupling was 0.2 eV narrower than measured on average, and it can be 1 eV narrower in an ionic crystal.", "Coordinates of k are in the reciprocal axes of the conventional cell."], "caution": "The crystal's structure or ground state is in some doubt; see the notes after the results.", "structure": {"cell": {"a": 15.472, "b": 4.196, "c": 5.863, "beta": 107.83}, "sites": [["Bi", "4i", 0.1324, 0, 0.4329], ["Se", "4i", 0.292, 0, 0.7922], ["Se", "4i", 0.4396, 0, 0.3109]], "relaxed_in": "r²SCAN+rVV10", "starting_structure": "a calculated one from the Alexandria database"}, "values": {"band_gap_eV": 1.41, "gap_type": "indirect", "valence_top_at": "Γ", "conduction_bottom_at": "zone-boundary point k = (0, 0, 0.5)", "least_direct_gap_eV": 1.61, "least_direct_gap_at": "Γ", "band_gap_with_spin_orbit_eV": 0.98, "least_direct_gap_with_spin_orbit_eV": 1.11}, "ground_state": {"method": "r²SCAN+rVV10", "program": "dft", "energy_above_hull_meV_per_atom": 62, "band_gap_eV": 1.02, "band_gap_with_spin_orbit_eV": 0.65, "magnetic_order": "none"}, "notes_on_the_results": {"notes": ["The remaining notes are on the crystal's structure and ground state.", "The crystal's relaxation began in space group P-1 with 6 atoms in the primitive cell, and ended within 0.03 Å of the higher symmetry of space group C2/m.", "Another structure of this formula, one from the Materials Project in space group C2/m too but with its atoms arranged differently, lies 47 meV per atom below the crystal."]}, "run_times": {"this_property": ["HSE06 single point with band energies, 2 runs (6 atoms): 7 s (24 k-points, bands at 1 k-point) and 19 s (84 k-points, bands at 10 k-points) on 16 vCPUs (AMD EPYC).", "HSE06+SOC single point with band energies (6 atoms, 24 k-points, bands at 1 k-point): 45 s on 16 vCPUs (AMD EPYC).", "Together these used 19 vCPU-minutes."]}}